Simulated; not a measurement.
{"formula": "K3MnCrO8", "space_group": "R3m", "property": "surface energy and band edges", "of": {"face": "(0 0 0 1)", "terminations": ["O, with Mn at 1.59 Å beneath it as cut", "O, with K at 0.20 Å beneath it as cut"]}, "method": {"name": "r²SCAN on a slab", "program": "dft"}, "notes": ["The cut isn't flat, but goes round some atoms.", "The cut breaks 27.9 K–O (2.67 to 3.32 Å) bonds per nm², for the two new faces together.", "The slab's two sides differ, so its energy and stress are their means, and any pair of numbers is in the order of the terminations.", "The slab is bare and stoichiometric. A learned potential (PET-OMat) chose its cut."], "caution": "Some of these results are doubtful; see the notes after them.", "values": {"mean_surface_energy_J_per_m2": null, "ionisation_energy_eV": null, "electron_affinity_eV": null}, "structure": {"cell": {"a": 5.755, "c": 21.16}, "sites": [["K", "3a", 0, 0, 0], ["K", "3a", 0, 0, 0.1935], ["K", "3a", 0, 0, 0.4054], ["Mn", "3a", 0, 0, 0.6066], ["Cr", "3a", 0, 0, 0.7921], ["O", "3a", 0, 0, 0.5316], ["O", "3a", 0, 0, 0.8696], ["O", "9b", 0.1547, 0.8453, 0.7653], ["O", "9b", 0.1821, 0.8179, 0.2984]], "relaxed_in": "r²SCAN", "starting_structure": "a calculated one from the Materials Project", "slab": {"atoms": 39, "thickness_A": 21.2, "surface_cell": {"a": 5.75, "b": 5.75, "gamma": 120.0}}}, "ground_state": {"method": "r²SCAN", "program": "dft", "energy_above_hull_meV_per_atom": 8, "magnetic_order": "none"}, "notes_on_the_results": {"notes": ["As cut, the slab seems to have an electric field inside, from a polar cut or from charge that passes between its sides, and it wasn't relaxed. Another termination of this face needn't have one. Such a field tilts a slab's levels, and makes its energy depend on its thickness. So its figures are unreliable, and none is given as a value.", "The remaining notes are on the crystal's structure and ground state.", "At its size, the gap in r²SCAN is typically 20 to 40% too narrow, by our tests, and can be under half the real one."], "on_the_method": {"known_error": "None applies, since it gives no value."}}, "run_times": {"this_property": ["The learned potential PET-OMat, first guess at the structure, which DFT may not use (13 atoms): 10 s on 4 vCPUs (AMD EPYC).", "The learned potential PET-OMat, screening and relaxations of candidate slabs, 6 runs (at most 128 atoms): from 2.4 min (1 face) to 5.9 min (12 faces) on 16 vCPUs (Intel Xeon), summing to 23 min.", "r²SCAN single point, 9 runs: from 11 s (13 atoms, 4×4×4 k-mesh) to 48 s (39 atoms, 16 k-points, cell with vacuum) on 4 vCPUs (Intel Xeon), summing to 4.1 min.", "r²SCAN single point, 23 runs: from 15 s (52 atoms, 6 k-points, cell with vacuum) to 10 min (130 atoms, 35 k-points, cell with vacuum) on 16 vCPUs, summing to 45 min.", "r²SCAN relaxation in a fixed cell, 2 runs (cell with vacuum): 47 s (52 atoms, 6 k-points, 7 steps) and 52 s (78 atoms, 9 k-points, 6 steps) on 16 vCPUs (Intel Xeon).", "r²SCAN single point with band energies (78 atoms, 12 k-points, bands at 17 k-points, cell with vacuum): 98 s on 16 vCPUs (Intel Xeon).", "r²SCAN single point with band energies, 2 runs (13 atoms, bands at 1 k-point): 9 s (49 k-points) and 13 s (108 k-points) on 4 vCPUs (Intel Xeon).", "HSE06 single point with band energies (13 atoms, 108 k-points, bands at 2 k-points): 49 s on 16 vCPUs (Intel Xeon).", "HSE06 single point (52 atoms, 6 k-points, cell with vacuum): 97 s on 16 vCPUs (Intel Xeon).", "Together these used 20 vCPU-hours.", "These runs were for 10 cuts of its faces together."]}}